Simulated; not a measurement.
{"formula": "V2(PO4)3", "space_group": "P2_1/c", "property": "surface energy and band edges", "of": {"face": "(1 0 -1)", "termination": "4 O, with P at 0.83 Å and P2O at 1.46 Å beneath it as cut"}, "method": {"name": "r²SCAN+U (U = 1 eV on V) on a slab", "program": "dft"}, "notes": ["The cut isn't flat, but goes round some atoms.", "The cut breaks 8.1 V–O (1.84 to 1.96 Å) bonds per nm², for the two new faces together.", "In the slab, the orbitals that have a U started from the crystal's own filling. The free atoms were slightly shaken. The outer ions' other fillings weren't searched, and one may lie lower.", "The slab is bare and stoichiometric. A learned potential (PET-OMat) chose its cut and starting positions, from which r²SCAN+U relaxed it.", "The remaining notes are on the crystal's structure and ground state.", "r²SCAN+U can choose the wrong magnetic order, or give one to a crystal that really has none.", "A U can give moments to a compound with one d electron that really has none, as it does the metal SrVO₃, and VO₂, whose ions really pair."], "caution": "Some of these results are doubtful; see the notes after them.", "values": {"surface_energy_J_per_m2": null, "ionisation_energy_eV": null, "electron_affinity_eV": null}, "structure": {"cell": {"a": 8.287, "b": 8.469, "c": 14.202, "beta": 125}, "sites": [["V", "4e", 0.1286, 0.0311, 0.379], ["V", "4e", 0.3704, 0.0296, 0.1162], ["P", "4e", 0.0298, 0.6174, 0.6414], ["P", "4e", 0.2501, 0.1189, 0.6438], ["P", "4e", 0.4618, 0.7486, 0.9926], ["O", "4e", 0.0198, 0.7151, 0.1804], ["O", "4e", 0.0977, 0.5059, 0.7447], ["O", "4e", 0.0959, 0.0824, 0.6691], ["O", "4e", 0.1768, 0.0684, 0.9552], ["O", "4e", 0.1611, 0.0757, 0.5188], ["O", "4e", 0.1786, 0.61, 0.6123], ["O", "4e", 0.2714, 0.6546, 0.9428], ["O", "4e", 0.2846, 0.2014, 0.1592], ["O", "4e", 0.361, 0.1377, 0.4339], ["O", "4e", 0.4364, 0.0252, 0.7237], ["O", "4e", 0.4728, 0.6307, 0.5764], ["O", "4e", 0.4598, 0.6796, 0.394]], "relaxed_in": "r²SCAN+U (U = 1 eV on V)", "starting_structure": "a calculated one from the Materials Project", "slab": {"atoms": 136, "thickness_A": 16.6, "surface_cell": {"a": 8.47, "b": 11.64, "gamma": 90.0}}}, "ground_state": {"method": "r²SCAN+U", "program": "dft", "energy_above_hull_meV_per_atom": 27, "magnetic_order": "ferromagnetic", "kind_of_order_is_decided_in_this_method": false}, "notes_on_the_results": {"notes": ["The slab, or the cell that it's set against, may not have kept the crystal's state of spins and orbitals. So its figures are unreliable, and none is given as a value.", "The remaining notes are on the crystal's structure and ground state.", "The magnetic order is undecided, since the lowest states are too close to rank with confidence.", "The gap depends on the order: in r²SCAN+U and on the same k-points, another state, with opposed spins and no net moment, has a gap that is 0.10 eV wider."], "on_the_method": {"known_error": "None applies, since it gives no value."}}, "run_times": {"this_property": ["The learned potential PET-OMat, first guess at the structure, which DFT may not use (68 atoms): 27 s on 4 vCPUs (AMD EPYC).", "The learned potential PET-OMat, screening and relaxations of candidate slabs, 6 runs: from 12 s (at most 96 atoms) to 33 min (at most 200 atoms, 8 faces) on 16 vCPUs, summing to 56 min.", "r²SCAN+U relaxation in a fixed cell, 8 runs (spin-polarised): from 3.2 min (68 atoms, 9 k-points, cell with vacuum, 7 steps) to 31 min (136 atoms, 6 k-points, cell with vacuum, 19 steps) on 16 vCPUs (AMD EPYC), summing to 94 min.", "r²SCAN+U single point, 8 runs (spin-polarised): from 48 s (68 atoms, 60 k-points) to 5.6 min (136 atoms, 12 k-points, cell with vacuum) on 16 vCPUs (AMD EPYC), summing to 22 min.", "r²SCAN+U single point with band energies, 3 runs (spin-polarised): from 25 s (68 atoms, 8 k-points, bands at 1 k-point) to 8.8 min (136 atoms, 16 k-points, bands at 20 k-points, cell with vacuum) on 16 vCPUs (AMD EPYC), summing to 10 min.", "HSE06 single point with band energies (68 atoms, 8 k-points, bands at 1 k-point, spin-polarised): 95 s on 32 vCPUs (AMD EPYC).", "Together these used 49 vCPU-hours.", "These runs were for 4 cuts of its faces together."]}}